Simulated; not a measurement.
{"formula": "Y2Ag7", "space_group": "Cmcm", "property": "Bader charges", "method": {"name": "r²SCAN, with Bader's analysis of the density", "program": "our DFT code", "known_error": "In our tests on over 100 crystals, our DFT code's and VASP's mean charges of an element differed by 0.01 e in the median, and by about 0.3 e at most, in perchlorates, where our DFT code's match a calculation with all the electrons."}, "notes": ["Sites are numbered by element in the order of the structure's list, and are given only where an element's atoms differ by 0.05 e or more.", "A Bader charge is not an oxidation state: in a salt it's usually smaller, and in an alloy it also counts how the atoms share the space.", "Our own script averages the atoms' charges, and gives any maximum of the density on a bond between two like atoms of a non-metal or metalloid to those atoms.", "Electrons between the atoms, as in an electride, count as an atom's unless the density has a maximum there."], "structure": {"cell": {"a": 9.397, "b": 5.433, "c": 14.087}, "sites": [["Y", "8f", 0, 0.1943, 0.114], ["Ag", "4c", 0, 0.681, 0.25], ["Ag", "8g", 0.2476, 0.9362, 0.25], ["Ag", "16h", 0.1608, 0.3121, 0.5748]], "relaxed_in": "r²SCAN", "starting_structure": "a calculated one from the Alexandria database"}, "values": {"mean_charges_e": {"Y": 1.7, "Ag": -0.49}, "charges_of_unlike_sites_e": {"Ag1": -0.39, "Ag2": -0.44, "Ag3": -0.53}, "mean_basin_volumes_Å3": {"Y": 16.7, "Ag": 20.9}}, "ground_state": {"method": "r²SCAN", "program": "our DFT code", "energy_above_hull_meV_per_atom": 27, "magnetic_order": "none"}, "run_times": {"this_property": ["Our DFT code, r²SCAN single point with Bader charges (18 atoms, 240 k-points): 19 s on 16 vCPUs (AMD EPYC)."]}}